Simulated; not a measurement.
{"formula": "Na3RuCl7", "space_group": "Cm", "property": "Bader charges", "method": {"name": "r²SCAN+rVV10, with Bader's analysis of the density", "program": "our DFT code", "known_error": "In our tests on over 100 crystals, our DFT code's and VASP's mean charges of an element differed by 0.01 e in the median, and by about 0.3 e at most, in perchlorates, where our DFT code's match a calculation with all the electrons."}, "notes": ["Sites are numbered by element in the order of the structure's list, and are given only where an element's atoms differ by 0.05 e or more.", "A Bader charge is not an oxidation state: in a salt it's usually smaller, and in an alloy it also counts how the atoms share the space.", "Our own script averages the atoms' charges, and gives any maximum of the density on a bond between two like atoms of a non-metal or metalloid to those atoms.", "The remaining notes are on the crystal's structure and ground state.", "Without a U, the gap in r²SCAN+rVV10 of a compound with moments on an open d shell can be several times too narrow.", "r²SCAN+rVV10 can choose the wrong magnetic order, or give one to a crystal that really has none."], "caution": "The crystal's structure or ground state is in some doubt; see the notes after the results.", "structure": {"cell": {"a": 10.61, "b": 8.439, "c": 6.645, "beta": 94.86}, "sites": [["Na", "2a", 0, 0, 0], ["Na", "4b", 0.1694, 0.2725, 0.4725], ["Ru", "2a", 0.6596, 0, 0.9714], ["Cl", "2a", 0.0705, 0, 0.3891], ["Cl", "2a", 0.5307, 0, 0.2413], ["Cl", "2a", 0.795, 0, 0.7012], ["Cl", "4b", 0.0327, 0.3048, 0.8056], ["Cl", "4b", 0.2873, 0.3036, 0.1239]], "relaxed_in": "r²SCAN+rVV10", "starting_structure": "a calculated one from the Alexandria database"}, "values": {"mean_charges_e": {"Na": 0.89, "Ru": 1.43, "Cl": -0.58}, "charges_of_unlike_sites_e": {"Cl1": -0.84, "Cl2": -0.54, "Cl3": -0.6, "Cl4": -0.55, "Cl5": -0.51}, "mean_basin_volumes_Å3": {"Na": 9.7, "Ru": 12.5, "Cl": 32.4}}, "ground_state": {"method": "r²SCAN+rVV10", "program": "our DFT code", "energy_above_hull_meV_per_atom": 81, "magnetic_order": "antiferromagnetic", "kind_of_order_is_decided_in_this_method": false}, "notes_on_the_results": {"notes": ["The basins leave out 10% of the cell, where the density is under 0.001 electrons per bohr³.", "The remaining notes are on the crystal's structure and ground state.", "The magnetic order is undecided, since the lowest states are too close to rank with confidence.", "The gap depends on the order: in r²SCAN+rVV10 and on the same k-points, another state, with a net moment of 2.0 μB per formula unit, has a gap that is 0.12 eV narrower.", "The ground state leaves out spin–orbit coupling, which is strong on Ru, and can change or remove the moments, and with them the order and any gap."]}, "run_times": {"this_property": ["Our DFT code, r²SCAN+rVV10 single point with Bader charges (22 atoms, 72 k-points, spin-polarised): 37 s on 16 vCPUs (Intel Xeon)."]}}